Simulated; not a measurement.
{"property": "XPS core-level shifts at a defect", "host": "hexagonal La₂O₃", "formula": "La2O3", "space_group": "P-3m1", "defect": "N on a site of O next to Si on a site of La", "symbol": "N_O–Si_La(0)", "charge": 0, "series": ["Core-level shifts of N in hexagonal La₂O₃", "Core-level shifts of Si in hexagonal La₂O₃", "Core-level shifts of the host's atoms around a guest on a site of O next to Si on a site of La in hexagonal La₂O₃"], "method": "Every value is calculated by DFT, and not measured, in the plane-wave PAW program VASP 6.6.1. The cell has 120 sites, on a lattice from r²SCAN in our DFT code, with one mean-value k-point, a cutoff of 410 eV and the PAW files La, N, O and Si_GW. The start is the lowest state of this charge in an earlier search of many sites, shapes and spins, in r²SCAN and HSE06. Its relaxation is in the meta-GGA r²SCAN, as a closed shell. That state's bonds, charges and core levels are used to choose at most three atoms, within 5.5 Å of the defect. On that structure, r²SCAN, the screened hybrid HSE06 and the GGA PBEsol give each one's binding energy as the difference of two total energies (ΔSCF), without and with a whole core hole. Its electron leaves the cell, the valence electrons relax, and the atoms and the other core electrons are held. The hole has no spin, and there is no spin–orbit coupling. Such an energy holds a constant of the PAW file, so only its shift is given, from a reference in the same supercell. Our own code aligns each cell with the perfect one by its far atoms' core levels, and takes out the potential of a charged defect's images, as Kumagai and Oba's point charges (Phys. Rev. B 89, 195205) in the crystal's calculated static permittivity. Bader charges are from critic2, with the smooth valence density summed in the whole density's basins, so they can differ from all-electron ones. The warm-ups start from neutral atoms' density, which in a charged cell draws a harmless warning from VASP's mixer (BRMIX).", "definitions": "A positive shift is to a higher binding energy. It's that between two peaks of one sample, with one Fermi level, in the limit of few defects. A defect that moves the Fermi level also moves all the peaks together, which isn't counted. A charged defect's own potential is counted, with no screening by free carriers or by a nearby defect of the other sign. The initial-state part is from the Kohn–Sham core level in the ground state, and the screening part is the rest, which is negative where the electrons screen the hole better than at the reference. The final state is the one that an SCF with a closed shell reached, and there are no satellites, widths or intensities. Few atoms lie beside a dilute defect, so a shift doesn't show that its peak could be seen. A small v is a vacancy.", "lab_check": "This method missed its lab check, whose mark was a mean miss of 25%. On 36 shifts of a host's atom with one or two known bonds changed, r²SCAN's mean miss was 0.63 eV, or 56% of the measured shifts' mean size (59% in HSE06 and 52% in PBEsol). Of the 34 that were measured at 0.3 eV or more, it gave 33 the right sign and 1 almost no shift, but it gave the smaller shift of Si–H in silicon the wrong sign. All are lines of O, C, Si, Ge or As, so no metal's line was checked, and none was measured at a lone defect in a bulk crystal. They are of the same bond at a surface, at an interface or in a film, where its strain, screening and charge differ. Our shift was too large in 13 of the 14 where our defect was charged (mostly O–H), and too small in 15 of the 22 where it was neutral. On 6 shifts between two forms of a guest, mostly in heavily doped or implanted samples, r²SCAN's mean miss was 2.55 eV (89%), with every sign right. Most of that miss is from two shifts in SiO₂ between forms of opposite charge, which it made about 2.5 times too large.", "known_error": "In our tests in r²SCAN, a cell about twice as large moved 35 shifts at 16 charged defects by a mean 0.02 eV (1.5% of their mean size) and at most 0.08, and 12 shifts at 6 neutral ones by a mean 0.04 eV (6%) and at most 0.15, at a deep defect in silicon. A cutoff of 600 eV with harder PAW files for the light elements moved 20 shifts by a mean 0.01 eV (0.7%). Like atoms' core levels in the perfect cells differ by up to 0.04 eV, and mostly by under 0.01, so a shift of under 0.1 eV means little. Searching 61 defects again, with three times the random moves, found a lower state at 7 of their 183 stable charges (4%).", "notes": ["In our tests on a few gas molecules, the frozen core of this PAW file for Si made Si 2p shifts about 10% larger than all-electron ΔSCF's in PySCF with bonds to F or Cl, and about 20% with bonds to O."], "lines": [{"line": "N 1s", "atom": "N1", "which": "the defect's own N", "neighbours_in_r²SCAN": "1 Si at 1.71 Å and 3 La at 2.50 to 2.62 Å", "Bader_charge_in_r²SCAN_e": -2.0, "against": "the line of N_O(-1) in the same crystal", "shift_eV": {"r²SCAN": 0.72, "HSE06": 0.76, "PBEsol": 0.64}, "agreement_between_methods": "The three methods agree on the sign. They span 0.12 eV, or 17% of their mean size.", "parts_in_r²SCAN_eV": {"initial_state": 0.36, "screening": 0.36}, "alignment_and_images_included_in_r²SCAN_eV": -0.03, "reference_sites_in_r²SCAN": [{"neighbours": "4 La at 2.33 to 2.39 Å and 3 O at 2.96 to 2.97 Å", "Bader_charge_e": -1.7}]}, {"line": "Si 2p", "atom": "Si2", "which": "the defect's own Si", "neighbours_in_r²SCAN": "3 O at 1.68 to 1.71 Å, 1 N at 1.71 Å and 1 La at 3.19 Å", "Bader_charge_in_r²SCAN_e": 3.08, "against": "the line of Si_La(+1) in the same crystal", "shift_eV": {"r²SCAN": -0.75, "HSE06": -0.76, "PBEsol": -0.67}, "agreement_between_methods": "The three methods agree on the sign. They span 0.09 eV, or 12% of their mean size.", "parts_in_r²SCAN_eV": {"initial_state": -0.48, "screening": -0.27}, "alignment_and_images_included_in_r²SCAN_eV": -0.09, "reference_sites_in_r²SCAN": [{"neighbours": "4 O at 1.65 to 1.68 Å", "Bader_charge_e": 3.15}]}, {"line": "O 1s", "atom": "O3", "which": "the O whose bonds the defect changes most, or one of several such, which is on or near a site of its own, 1.7 Å from the nearest part of the defect", "neighbours_in_r²SCAN": "1 Si at 1.68 Å and 3 La at 2.64 to 2.73 Å", "Bader_charge_in_r²SCAN_e": -1.56, "against": "the line of O on the same kind of site in the perfect crystal", "shift_eV": {"r²SCAN": 0.81, "HSE06": 0.81, "PBEsol": 0.7}, "shift_from_the_mean_line_of_all_its_sites_eV": {"r²SCAN": 0.95, "HSE06": 0.94, "PBEsol": 0.83}, "agreement_between_methods": "The three methods agree on the sign. They span 0.11 eV, or 14% of their mean size.", "parts_in_r²SCAN_eV": {"initial_state": 0.34, "screening": 0.47}, "alignment_and_images_included_in_r²SCAN_eV": -0.13, "reference_sites_in_r²SCAN": [{"share": 0.33, "neighbours": "6 La at 2.73 Å", "Bader_charge_e": -1.44, "shift_from_the_mean_eV": -0.26}, {"is_this_atom's": true, "share": 0.67, "neighbours": "4 La at 2.37 to 2.45 Å", "Bader_charge_e": -1.36, "shift_from_the_mean_eV": 0.13}]}], "structure_in_r²SCAN": {"shape": "One N lies 0.52 Å from a 4-fold site of O, with 1 Si at 1.71 Å, 3 La at 2.50 to 2.62 Å and 5 O at 2.67 to 3.12 Å. One Si lies 0.95 Å from a 7-fold site of La, with 3 O at 1.68 to 1.71 Å, 1 N at 1.71 Å and 1 La at 3.19 Å. Those two atoms are 1.71 Å apart. The site of O that holds N is of kind 2 of 2, which has 4 La at 2.37 to 2.45 Å in the perfect crystal.", "largest_force_eV_per_Å": 0.03, "triplet_above_the_closed_shell_at_this_structure_and_k_point_eV": 3.71, "nearest_and_most_shifted_atoms": {"columns": "atom, x, y and z (Å from the defect's middle), Bader charge (e), and initial-state shift (eV; La 3d, N 1s, O 1s and Si 2p) from its own site in the perfect crystal, or for one of the defect's own atoms from its reference", "rows": ["N1 -0.729 0.420 0.143 -2.00 +0.36", "Si2 0.729 -0.419 -0.142 +3.08 -0.48", "O3 0.797 -2.069 0.159 -1.56 +0.34", "O4 2.190 0.351 0.160 -1.56 +0.36", "O5 0.809 -0.464 -1.854 -1.52 +0.55", "La6 -1.077 2.818 0.765 +2.07 +0.03", "La7 -2.983 -0.488 0.779 +2.07 +0.00", "La8 -1.222 0.691 -2.412 +2.05 -0.06", "O9 -3.112 -0.437 -1.649 -1.36 +0.04", "O10 -1.181 2.912 -1.680 -1.37 +0.04", "O11 0.840 2.211 2.398 -1.40 -0.37", "O12 -1.484 -1.831 2.419 -1.40 -0.37", "La13 2.796 0.698 -2.468 +2.09 +0.03", "La14 0.779 -2.761 -2.486 +2.09 +0.06", "O15 -3.013 1.723 2.237 -1.44 +0.02", "La16 -1.173 0.672 3.740 +2.10 +0.11", "O17 3.084 -1.775 2.382 -1.40 -0.35", "La18 0.792 4.125 3.810 +2.09 -0.34", "La19 -3.183 -2.748 3.829 +2.09 -0.38"]}, "references": {"N_O(-1)": "One N lies on a 4-fold site of O, with 4 La at 2.33 to 2.39 Å and 3 O at 2.96 to 2.97 Å. The site of O that holds N is of kind 2 of 2, which has 4 La at 2.37 to 2.45 Å in the perfect crystal.", "Si_La(+1)": "One Si lies 0.91 Å from a 7-fold site of La, with 4 O at 1.65 to 1.68 Å."}, "primitive_cell_Å": ["3.9352 0.0000 0.0000", "-1.9676 3.4080 0.0000", "0.0000 0.0000 6.1270"], "supercell_matrix": [[2, 4, 0], [2, -2, 0], [-1, -2, -2]], "nearest_image_Å": 13.6}, "run_times": ["r²SCAN relaxation in VASP, with core levels and a triplet's single point, 3 runs (120 atoms): 2,745 to 4,760 s each on 16 vCPUs (AMD EPYC, Intel Xeon).", "r²SCAN relaxation of the perfect cell in VASP, with core levels (120 atoms): 1,021 s on 16 vCPUs (AMD EPYC).", "r²SCAN single point in VASP, and its Bader charges in critic2, 4 runs (120 atoms): 353 to 503 s each on 16 vCPUs (AMD EPYC, Intel Xeon).", "r²SCAN single points without a core hole and with each, in VASP, from a semilocal warm-up, 4 runs (120 atoms): 1,873 to 2,394 s each on 16 vCPUs (AMD EPYC, Intel Xeon).", "HSE06 single point without a core hole, in VASP, from a semilocal warm-up, 4 runs (120 atoms): 1,325 to 1,659 s each on 16 vCPUs (AMD EPYC, Intel Xeon).", "HSE06 single point with a core hole, in VASP, from a semilocal warm-up, 7 runs (120 atoms): 1,027 to 2,114 s each on 16 vCPUs (AMD EPYC, Intel Xeon).", "PBEsol single points without a core hole and with each, in VASP, from a semilocal warm-up, 4 runs (120 atoms): 423 to 1,007 s each on 16 vCPUs (AMD EPYC, Intel Xeon).", "PBEsol single point without a core hole, in VASP, from a semilocal warm-up (120 atoms): 292 s on 16 vCPUs (AMD EPYC)."]}